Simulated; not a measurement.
{"reaction": "CdH → Cd + H", "what": "Loss of H from cadmium monohydride as a radical, in the gas", "about": "Each species is calculated as one uncharged molecule in vacuum, in its lowest form found, whatever its form in a real solid, liquid or vapour. Molecules are chosen to fill series, and some have never been made.", "series": ["Loss of H from MH as a radical, in the gas", "Loss of X from CdX as a radical, in the gas"], "method": {"program": "The DFT code, in Gaussian basis sets, with all electrons and scalar relativity (X2C).", "structures": "Shapes, conformers and spins were searched with the learned potential OrbMol-v2. The lowest few of each spin were then relaxed in PBE0-D3(BJ), which also gave the harmonic vibrations. That used x2c-TZVPPall on C and H, and the energies' basis on other atoms.", "energies": "Single points on those structures, each with a search for lower electronic states, in x2c-TZVPPall (quadruple zeta from K on) with added diffuse functions, and with no counterpoise correction. Open shells are unrestricted, and so is a singlet where that lowers it. Each species has the spin that is lowest in ωB97M-V, which is the main method. ωB97M(2) is a double hybrid.", "CCSD(T)": "On restricted Hartree–Fock orbitals, in x2c-TZVPPall, plus MP2's change on going to x2c-QZVPPall with added diffuse functions. Hf to Hg instead have cc-pwCVTZ-PP and cc-pwCVQZ-PP, with core potentials. The valence is correlated, with any shells just under it, and the rest is frozen. It isn't extrapolated to a complete basis.", "thermal_terms": "An ideal gas at 1 bar, of rigid rotors with PBE0-D3(BJ)'s unscaled harmonic vibrations. The entropy of modes under about 100 cm⁻¹ is damped by Grimme's formula. Only one conformer counts, so entropies and free energies of floppy molecules are rough. All the methods share these terms, and the spin–orbit shift.", "charges_and_bond_orders": "Intrinsic charges and spin populations come from the DFT code's own form of intrinsic atomic orbitals, and bond orders are Wiberg–Mayer indices in similar orbitals.", "spin_orbit_coupling": "Its shift is that of self-consistent two-component PBE0, in a triple-zeta basis with spin–orbit core potentials on heavy atoms. A light degenerate radical has its first-order lowering instead, and a free F, Cl or Br atom has its hydride's shift plus that lowering (an atom's from the DFT code's built-in PBE atom)."}, "check_against_measurements": "On 36 measured main-group bond enthalpies (nearly all to H, halogens or alkyls, and none of them to Ga or In), ωB97M-V is off by a mean of 10 kJ/mol (3.1%), and passes the marks that were set beforehand. Its changes between like molecules are 18% off, and 40 of the 40 clear ones have the right sign. The other methods' mean errors are PBE0-D3(BJ) 4.7% on 39, r²SCAN-D4 5.4% on 39, ωB97M(2) 3.3%, CCSD(T) 3.3% on 38. Cases that the two ωB97M functionals were probably fitted to don't count for those.", "check_of_the_search": "Of 139 random reactions that were searched again, with 2.5 times the effort and other random starts, 0 of 263 species and 2 of 32 saddles came out over 4 kJ/mol lower. The largest fall in a barrier was 41 kJ/mol (13%). The reaction enthalpies moved by a mean of 0.1 kJ/mol (0.04%). That leaves out 1 whose repeat hadn't ended.", "products_less_reactants": {"enthalpy_at_298_K_kJ_per_mol": {"ωB97M-V": 84.9, "PBE0-D3(BJ)": 79.7, "r²SCAN-D4": 94.8, "ωB97M(2)": 77.3, "CCSD(T)": 67.2}, "agreement": "The 5 values agree on its sign. They span 28 kJ/mol, or 33% of ωB97M-V's.", "its_parts_kJ_per_mol": {"ωB97M-V electronic energy": 89.3, "spin–orbit shift": 0.4, "PBE0-D3(BJ) zero-point energy": -8.5, "heating to 298 K": 3.7}, "PBE0-D3(BJ)_entropy_at_298_K_J_per_mol_K": 70, "ωB97M-V_Gibbs_energy_at_1_bar_kJ_per_mol": {"298 K": 64, "500 K": 49, "700 K": 34}, "D3(BJ)_dispersion's_part_of_PBE0's_value_kJ_per_mol": 1.1}, "the_broken_bond_in_PBE0-D3(BJ)": {"ligand": "H", "distances_Å": {"Cd–H": 1.769}, "bond_order": 0.59, "relaxed_force_constant_N_per_m": 120, "ligand's_intrinsic_charge_e": -0.52, "ligand's_Bader_charge_e": -0.29, "electronic_energy_to_part_the_unrelaxed_fragments_kJ_per_mol": 83, "their_relaxation_afterwards_kJ_per_mol": {"the rest": 0, "the ligand": 0}}, "ceilings_on_the_rate": {"method": "A rough ceiling, as no path was searched: the equilibrium constant, times the rate at which the two products would rejoin if every collision of hard spheres 5 Å across did so, and at most kT/h. A barrier to rejoining, a change of spin or the need to line up makes the real rate lower, perhaps by powers of ten. It's the forward rate alone, in the high-pressure limit, so a small molecule at a reactor's pressure can be far slower, and a surface far faster. The rates aren't checked against measurements, and an error of 10 kJ/mol changes one 8-fold at 300 °C. The methods share their entropies, whose error can be tenfold too, and isn't in the spread.", "200 °C": {"log10_of_the_rate_per_s": {"ωB97M-V": 4.9, "PBE0-D3(BJ)": 5.5, "r²SCAN-D4": 3.8, "ωB97M(2)": 5.8, "CCSD(T)": 6.9}, "spread_across_methods_in_powers_of_ten": 3.1, "in_ωB97M-V": {"set_by": "the products' parting", "ΔH_kJ_per_mol": 87, "log10_of_the_prefactor_of_exp(−ΔH/RT)_per_s": 14.5}}, "300 °C": {"log10_of_the_rate_per_s": {"ωB97M-V": 6.6, "PBE0-D3(BJ)": 7.0, "r²SCAN-D4": 5.7, "ωB97M(2)": 7.3, "CCSD(T)": 8.2}, "spread_across_methods_in_powers_of_ten": 2.5, "in_ωB97M-V": {"set_by": "the products' parting", "ΔH_kJ_per_mol": 88, "log10_of_the_prefactor_of_exp(−ΔH/RT)_per_s": 14.6}}, "400 °C": {"log10_of_the_rate_per_s": {"ωB97M-V": 7.7, "PBE0-D3(BJ)": 8.1, "r²SCAN-D4": 7.0, "ωB97M(2)": 8.3, "CCSD(T)": 9.1}, "spread_across_methods_in_powers_of_ten": 2.1, "in_ωB97M-V": {"set_by": "the products' parting", "ΔH_kJ_per_mol": 89, "log10_of_the_prefactor_of_exp(−ΔH/RT)_per_s": 14.6}}}, "species": [{"species": "CdH", "name": "cadmium monohydride", "formula": "HCd", "spin": "doublet", "⟨S²⟩_in_ωB97M-V": 0.758, "starts_relaxed": {"by the learned potential": 8, "by DFT, until clearly higher": 1}, "in_PBE0-D3(BJ)": {"bonds_to_the_centre": [{"ligand": "H", "count": 1, "distances_Å": {"Cd–H": 1.769}, "bond_order": 0.59, "relaxed_force_constant_N_per_m": 120, "ligand's_intrinsic_charge_e": -0.52}], "centre's_charge_e": {"intrinsic": 0.52, "Bader": 0.29}, "centre's_intrinsic_spin_population": 0.53, "dipole_moment_D": 0.71, "highest_filled_level_eV": -5.34, "orbital_gap_eV": 2.91, "zero_point_energy_kJ_per_mol": 8.5, "entropy_at_298_K_J_per_mol_K": 212, "strongest_harmonic_infrared_bands_[cm⁻¹,km/mol]": [[1427, 196]], "atoms_Å": "Cd 0.000 0.000 0.000; H -1.372 0.459 1.017"}}, {"species": "Cd", "name": "cadmium atom", "formula": "Cd", "spin": "singlet", "spins_tried": ["singlet", "triplet"], "in_PBE0-D3(BJ)": {"dipole_moment_D": 0.0, "highest_filled_level_eV": -6.33, "orbital_gap_eV": 5.69, "zero_point_energy_kJ_per_mol": 0.0, "entropy_at_298_K_J_per_mol_K": 168, "atoms_Å": "Cd 0.000 0.000 0.000"}}, {"species": "H", "name": "hydrogen atom", "formula": "H", "smiles": "[H]", "spin": "doublet", "⟨S²⟩_in_ωB97M-V": 0.75}], "run_times": ["search over shapes, conformers and spins, with the learned potential OrbMol-v2 (2 atoms): 9 s on 4 vCPUs (AMD EPYC).", "PBE0-D3(BJ) relaxations and vibrations, in the DFT code, 3 runs (1 to 2 atoms): 4 to 18 s each on 4 vCPUs (AMD EPYC, Intel Xeon).", "single points in four functionals, with PBE0's charges and bond orders, in the DFT code, 3 runs (1 to 2 atoms): 7 to 28 s each on 4 vCPUs (AMD EPYC, Intel Xeon).", "PBE0 single points without and with spin–orbit coupling, in the DFT code, 3 runs (1 to 2 atoms): 3 to 12 s each on 4 vCPUs (AMD EPYC).", "CCSD(T) in a triple-zeta basis, and MP2 in a quadruple-zeta one, in the DFT code, 3 runs (1 to 2 atoms): 2 to 17 s each on 4 vCPUs (AMD EPYC).", "PBE0-D3(BJ) single points of the two unrelaxed fragments, in the DFT code (1 atoms): 10 s on 4 vCPUs (AMD EPYC)."]}